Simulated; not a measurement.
{"material": "amorphous SiO₂/largely crystalline HfO₂ with an oxide layer of 75% Sr and 25% Tc", "family": "dipole layers between amorphous silica and largely crystalline hafnia", "design": {"dopant": "Tc", "codopant": "Sr", "share": 75}, "added_cations_1e14_per_cm2": {"Sr": 5.44, "Tc": 1.81}, "method": "Learned potentials made this structure. NEP89 quenched the two films, and PET-MAD relaxed them, and then, with every mass set to 25 u, melted the middle of the stack at 5000 K, held it at 3200 K for 4.5 ps, cooled it to 1400 K in 9 ps and then to 100 K, and relaxed it. r²SCAN at 500 eV (PAW, Γ point, dipole correction) then relaxed it for up to 12 steps, towards 0.12 eV/Å. Atoms tagged 0 stayed where the potentials put them, and those tagged 2 moved as one body. The undoped stacks' and crystalline oxides' values were calculated beforehand in the DFT code, with the same PAW files. A threshold shift is the vacuum step of a blank, which is the same stack with a layer of HfO₂, less this stack's. In trials with Tc alone, no chain of bonds joined the silica to the hafnia in 8 of 11 cells. The shift of such a cell is that of two separate faces with the oxide between them, and not of a bonded gate stack.", "check_against_measurements": "This method missed its check: for six elements, differences between mean shifts were 0.32 V off, where 0.25 was allowed and predicting no change gives 0.44. That supports a large change's direction, and not its size. The other quantities are unchecked. Measured with Sr alone, in other stacks: the most negative of five caps of unknown dose (Kirsch et al., Applied Physics Letters, 2008), whose shifts were 0.25 to 0.6 V in size (Sivasubramani et al., VLSI Symposium 2007). No measured shift was compared for Tc.", "limits": "There is no silicon channel, gate metal or fixed charge, and the layer was put at the interface by hand. The potentials have no explicit long-range electrostatics. PET-MAD's energies favour large dipoles more than r²SCAN's do, so it probably exaggerates differences between layers. The slab's free faces can set its gap. The melt's height is fixed by an assumed volume for each oxide, which the added thickness mostly repeats.", "note": "This is one small glass. Its step scatters from glass to glass by 0.6 to 1.2 V, depending on the layer, so only the mean of many is a prediction. A state's shares are as the DFT code divides it among the atoms, and another division would give other shares.", "zero_of_the_shifts": "The blank only adds HfO₂ to HfO₂, which should shift nothing, yet its vacuum step lies 0.26 ± 0.05 V from that of the stack with no layer, for an unknown cause. So the zero of these shifts is unsure by about that much, and those from the blank were mostly more negative than the measured ones.", "threshold_shift_of_all_cells_V": {"mean": -0.883, "standard_error": 0.09, "cells": 110, "mean_from_the_stack_with_no_layer": -0.602}, "r2SCAN": {"vacuum_step_hafnia_less_silica_eV": -0.506, "slab_gap_eV": 0.86, "highest_filled_state_shares": {"O": 0.95, "Si": 0.0, "Hf": 0.05, "Sr": 0.0, "Tc": 0.0}, "lowest_empty_state_shares": {"O": 0.47, "Si": 0.0, "Hf": 0.03, "Sr": 0.01, "Tc": 0.5}, "threshold_shift_V": -0.771, "largest_force_left_eV_per_angstrom": 1.053, "dopants": {"Sr": {"effective_coordination_number": 4.94, "oxygen_bond_angstrom": 2.522, "share_of_its_oxygens_on_Si": 0.59, "share_of_its_oxygens_on_Hf": 0.33}, "Tc": {"effective_coordination_number": 4.35, "oxygen_bond_angstrom": 1.746, "share_of_its_oxygens_on_Si": 0.0, "share_of_its_oxygens_on_Hf": 0.44}}, "Si_O_Si_bridges": 42, "oxygens_on_one_Si": 12, "O_O_bonds": 0}, "structure_from_the_learned_potentials": {"cell_angstrom": [10.5, 10.5, 30.0], "elements": "O O O O O O Si O Si Si Si O O O O O Si Si Si O O O O O O Si Si Si O O O Si O O O O Si O O O O Si O O O O Si Si O O Si Si O O Si O O O O O Si Si Si Si O O O Si O O O Si O O Hf O O Hf Hf Hf O O O Hf O O O O Hf O O O Hf O O Hf O O O O Hf O Hf O O Hf O O O O O O Hf Hf Hf O Hf Hf O O O Hf Hf O Hf O O O Hf O Hf O O O O O O O O Hf Hf O O Hf O Sr Sr O O O Sr Tc O O O Tc Sr O Sr O O O O Sr O", "tags": "010001100100101110101101100111011110100001101111011100001100000110101010222211121121122122122121222111221222211122111111122211121211212121222211111111111111111111111", "positions_angstrom": [[2.609, 7.785, 8.271], [7.702, 4.915, 11.73], [5.663, 5.964, 8.488], [4.306, 8.141, 6.323], [8.296, 1.01, 6.16], [6.127, 8.616, 14.305], [9.052, 5.008, 16.632], [8.242, 5.737, 7.483], [5.286, 4.387, 8.422], [0.345, 7.657, 11.916], [10.488, 8.053, 6.437], [6.395, 3.799, 7.413], [2.947, 8.693, 14.755], [2.153, 3.563, 5.703], [6.47, 6.084, 14.367], [1.166, 9.745, 9.522], [2.806, 7.31, 13.937], [8.825, 5.439, 5.997], [1.256, 8.183, 9.094], [3.838, 4.085, 7.76], [3.949, 1.542, 9.076], [2.634, 2.316, 14.917], [0.274, 1.742, 5.993], [4.1, 2.146, 11.628], [5.344, 0.256, 13.098], [6.728, 1.001, 6.49], [0.624, 3.317, 6.237], [5.528, 1.347, 11.918], [7.805, 6.829, 9.768], [9.465, 0.399, 10.78], [6.477, 1.127, 8.118], [5.249, 0.566, 9.052], [10.476, 9.172, 12.438], [5.851, 0.503, 10.535], [5.191, 3.684, 9.865], [6.797, 8.0, 7.507], [0.918, 3.415, 9.431], [1.538, 8.068, 5.919], [9.853, 0.628, 8.188], [2.889, 5.972, 6.248], [6.051, 10.086, 6.066], [9.453, 10.496, 12.416], [0.989, 1.794, 9.722], [4.785, 4.361, 5.343], [4.217, 7.046, 13.129], [2.484, 3.697, 9.966], [3.796, 2.78, 10.157], [0.122, 0.475, 9.598], [9.567, 6.902, 5.699], [10.238, 4.066, 10.216], [6.62, 10.184, 13.959], [7.89, 6.433, 11.356], [9.976, 4.324, 5.667], [4.895, 9.647, 8.388], [7.15, 6.618, 8.3], [6.222, 2.207, 5.506], [7.983, 9.951, 12.979], [0.996, 7.4, 10.464], [7.487, 4.775, 5.234], [0.604, 3.731, 7.792], [3.409, 4.463, 6.226], [5.507, 8.925, 7.069], [6.265, 3.812, 5.792], [5.803, 7.194, 13.444], [10.097, 1.063, 13.362], [0.049, 7.833, 8.089], [3.197, 3.73, 17.194], [2.859, 7.511, 6.688], [9.37, 6.944, 11.997], [9.984, 9.557, 6.088], [6.76, 2.284, 12.244], [9.77, 0.587, 6.581], [8.899, 3.548, 22.752], [1.906, 8.798, 22.759], [7.15, 10.212, 23.237], [3.65, 1.152, 24.766], [10.44, 7.485, 17.988], [3.686, 0.786, 19.382], [1.971, 3.321, 20.682], [5.401, 2.299, 24.34], [2.672, 6.797, 17.686], [3.474, 7.43, 20.51], [3.655, 8.844, 24.717], [1.111, 6.464, 16.367], [9.743, 5.821, 15.362], [1.903, 6.077, 22.949], [7.152, 6.403, 24.761], [0.152, 10.018, 21.118], [7.151, 4.962, 23.236], [1.902, 3.549, 22.755], [7.956, 5.999, 17.37], [5.404, 3.546, 22.753], [3.651, 10.211, 23.241], [0.18, 7.473, 20.54], [8.901, 8.796, 22.755], [7.026, 5.782, 19.172], [0.153, 6.403, 24.764], [5.4, 0.825, 22.952], [7.152, 1.154, 24.762], [0.225, 2.162, 20.966], [0.088, 5.741, 19.432], [1.883, 4.862, 19.315], [8.9, 2.3, 24.337], [3.653, 3.594, 24.711], [2.459, 6.108, 14.979], [1.904, 7.548, 24.341], [1.902, 0.826, 22.951], [0.151, 1.154, 24.764], [3.653, 6.401, 24.762], [8.358, 3.622, 16.262], [8.851, 4.73, 19.377], [5.358, 4.617, 18.981], [0.152, 10.213, 23.24], [3.652, 4.962, 23.235], [8.858, 8.789, 20.702], [7.121, 9.783, 21.084], [5.447, 3.226, 20.578], [3.711, 5.868, 19.231], [5.396, 7.144, 18.888], [7.149, 2.212, 20.774], [3.669, 2.133, 20.95], [5.402, 7.549, 24.337], [1.902, 2.299, 24.339], [0.151, 8.844, 24.715], [5.417, 8.642, 20.428], [3.707, 9.933, 21.086], [6.978, 4.776, 21.06], [8.901, 0.823, 22.949], [1.887, 8.674, 20.67], [5.4, 8.797, 22.752], [0.279, 0.842, 19.411], [7.535, 7.419, 20.213], [5.402, 6.074, 22.947], [3.7, 4.701, 21.055], [7.149, 8.845, 24.712], [9.193, 1.941, 18.959], [7.152, 3.596, 24.713], [5.039, 9.759, 18.876], [0.149, 3.596, 24.71], [0.151, 4.964, 23.237], [8.902, 7.549, 24.34], [8.902, 6.076, 22.949], [0.181, 4.683, 21.156], [8.865, 3.131, 20.644], [1.504, 7.226, 12.935], [7.232, 3.819, 14.038], [4.451, 8.548, 16.789], [5.186, 2.007, 18.883], [6.91, 0.462, 15.295], [0.054, 4.99, 17.442], [7.28, 1.662, 17.411], [9.866, 9.054, 17.215], [0.132, 0.153, 17.019], [8.304, 8.965, 16.584], [5.279, 2.776, 15.673], [3.7, 2.431, 16.244], [1.36, 0.081, 14.646], [1.944, 1.969, 19.071], [8.572, 7.604, 14.412], [1.922, 9.877, 19.113], [3.578, 0.839, 17.01], [6.745, 7.362, 12.104], [0.321, 8.346, 15.727], [8.145, 3.02, 10.397], [9.357, 9.673, 18.941]]}, "structure_after_r2SCAN": {"cell_angstrom": [10.5, 10.5, 30.0], "elements": "O O O O O O Si O Si Si Si O O O O O Si Si Si O O O O O O Si Si Si O O O Si O O O O Si O O O O Si O O O O Si Si O O Si Si O O Si O O O O O Si Si Si Si O O O Si O O O Si O O Hf O O Hf Hf Hf O O O Hf O O O O Hf O O O Hf O O Hf O O O O Hf O Hf O O Hf O O O O O O Hf Hf Hf O Hf Hf O O O Hf Hf O Hf O O O Hf O Hf O O O O O O O O Hf Hf O O Hf O Sr Sr O O O Sr Tc O O O Tc Sr O Sr O O O O Sr O", "tags": "010001100100101110101101100111011110100001101111011100001100000110101010222211121121122122122121222111221222211122111111122211121211212121222211111111111111111111111", "positions_angstrom": [[2.609, 7.785, 8.271], [7.66, 4.812, 11.554], [5.663, 5.964, 8.488], [4.306, 8.141, 6.323], [8.296, 1.01, 6.16], [6.254, 8.532, 14.207], [9.416, 4.938, 16.422], [8.242, 5.737, 7.483], [5.286, 4.387, 8.422], [0.415, 7.488, 11.846], [10.488, 8.053, 6.437], [6.395, 3.799, 7.413], [3.234, 8.622, 14.589], [2.153, 3.563, 5.703], [6.619, 6.023, 14.269], [1.14, 9.674, 9.58], [3.014, 7.254, 13.763], [8.825, 5.439, 5.997], [1.258, 8.134, 9.094], [3.838, 4.085, 7.76], [3.956, 1.534, 9.068], [3.062, 2.364, 14.487], [0.274, 1.742, 5.993], [4.115, 2.1, 11.613], [5.375, 0.198, 13.079], [6.728, 1.001, 6.49], [0.624, 3.317, 6.237], [5.545, 1.316, 11.916], [7.88, 6.828, 9.727], [9.527, 0.435, 10.793], [6.477, 1.127, 8.118], [5.251, 0.56, 9.049], [10.291, 8.932, 12.248], [5.878, 0.492, 10.522], [5.186, 3.668, 9.857], [6.797, 8.0, 7.507], [0.927, 3.341, 9.415], [1.538, 8.068, 5.919], [9.853, 0.628, 8.188], [2.889, 5.972, 6.248], [6.051, 10.086, 6.066], [9.542, 10.391, 12.389], [1.115, 1.714, 9.618], [4.785, 4.361, 5.343], [4.41, 6.99, 12.917], [2.477, 3.677, 9.978], [3.795, 2.764, 10.156], [0.154, 0.453, 9.583], [9.567, 6.902, 5.699], [10.194, 3.858, 10.223], [6.657, 10.126, 13.945], [8.026, 6.316, 11.276], [9.976, 4.324, 5.667], [4.895, 9.647, 8.388], [7.15, 6.618, 8.3], [6.222, 2.207, 5.506], [8.04, 10.067, 13.016], [1.055, 7.239, 10.392], [7.487, 4.775, 5.234], [0.604, 3.731, 7.792], [3.409, 4.463, 6.226], [5.507, 8.925, 7.069], [6.265, 3.812, 5.792], [5.974, 7.129, 13.328], [10.393, 0.8, 13.329], [0.049, 7.833, 8.089], [3.237, 3.87, 16.728], [2.859, 7.511, 6.688], [9.545, 6.595, 11.954], [9.984, 9.557, 6.088], [6.782, 2.239, 12.243], [9.77, 0.587, 6.581], [9.166, 3.623, 22.553], [2.173, 8.874, 22.56], [7.416, 10.288, 23.038], [3.916, 1.228, 24.567], [11.069, 7.516, 17.811], [3.906, 0.951, 19.141], [2.214, 3.513, 20.442], [5.668, 2.375, 24.141], [3.309, 6.839, 17.367], [3.757, 7.576, 20.286], [3.921, 8.919, 24.518], [1.591, 6.302, 16.341], [10.157, 5.749, 15.193], [2.169, 6.152, 22.75], [7.419, 6.479, 24.562], [0.419, 10.1, 20.908], [7.417, 5.038, 23.037], [2.168, 3.624, 22.556], [8.29, 5.962, 17.08], [5.671, 3.621, 22.554], [3.917, 10.287, 23.042], [0.646, 7.538, 20.453], [9.167, 8.872, 22.556], [7.391, 5.742, 18.924], [0.419, 6.479, 24.564], [5.666, 0.901, 22.752], [7.418, 1.229, 24.563], [0.52, 2.24, 20.751], [0.128, 5.853, 19.3], [2.142, 5.162, 19.156], [9.167, 2.376, 24.138], [3.919, 3.67, 24.512], [2.688, 6.018, 14.743], [2.17, 7.623, 24.142], [2.168, 0.902, 22.752], [0.417, 1.23, 24.565], [3.92, 6.477, 24.563], [8.713, 3.557, 16.038], [9.066, 4.463, 19.054], [5.613, 4.711, 18.737], [0.418, 10.289, 23.041], [3.918, 5.038, 23.036], [9.305, 8.746, 20.493], [7.438, 9.505, 20.743], [5.681, 3.327, 20.379], [4.05, 6.006, 19.062], [5.961, 7.266, 19.036], [7.332, 2.235, 20.655], [3.886, 2.266, 20.72], [5.669, 7.624, 24.138], [2.168, 2.375, 24.14], [0.417, 8.92, 24.516], [5.552, 8.852, 20.257], [3.942, 10.098, 20.897], [7.258, 4.863, 20.846], [9.168, 0.899, 22.75], [2.184, 8.792, 20.483], [5.666, 8.873, 22.553], [0.595, 0.933, 19.237], [8.842, 7.022, 19.623], [5.669, 6.15, 22.748], [3.985, 4.802, 20.854], [7.415, 8.921, 24.513], [9.351, 1.726, 18.848], [7.418, 3.672, 24.514], [5.192, 9.882, 18.636], [0.415, 3.671, 24.511], [0.418, 5.039, 23.038], [9.168, 7.624, 24.141], [9.169, 6.151, 22.75], [0.376, 4.743, 20.936], [9.089, 3.074, 20.482], [1.661, 7.311, 12.828], [7.428, 3.818, 13.913], [4.9, 8.713, 16.498], [5.429, 2.124, 18.674], [6.745, 0.262, 15.388], [0.344, 4.952, 17.344], [7.452, 1.738, 17.255], [10.417, 9.073, 16.947], [0.634, 0.145, 16.702], [8.842, 9.054, 16.285], [5.552, 2.955, 15.587], [3.921, 2.575, 15.922], [1.847, 0.116, 14.398], [2.175, 2.172, 18.821], [8.765, 7.45, 14.38], [2.203, 10.02, 18.915], [3.738, 1.029, 16.741], [7.004, 7.342, 12.069], [0.752, 8.227, 15.555], [8.076, 2.864, 10.284], [9.848, 9.559, 18.643]]}, "run_times": ["melt and quench of 2 cells with the learned potential PET-MAD, 64 runs (165 atoms): 2,570 to 5,866 s each on 4 vCPUs (AMD EPYC, Intel Xeon).", "r²SCAN relaxation, 127 runs (165 atoms): 171 to 1,228 s each on 16 vCPUs (AMD EPYC, Intel Xeon).", "HSE06 single point, 4 runs (165 atoms): 699 to 2,235 s each on 16 vCPUs (AMD EPYC, Intel Xeon)."]}